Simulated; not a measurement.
{"formula": "Na2CaMnCl6", "space_group": "R3", "property": "magnetic ground state among collinear orders", "method": {"name": "r²SCAN+U+rVV10 (U = 1.7 eV on Mn)", "program": "dft", "known_error": "On oxides and halides with a U in our tests, it told rightly whether a magnet has a net moment or is an antiferromagnet in 158 of 184, missed measured ordered moments by 0.3 μB on average, and gave an order to 10 of 11 that really have none. Its competing phases and elements may have used any of our builds. Put on one zero, their energies agreed within 0.13 meV per atom in nine of ten, but about one magnetic run in fifty ended in another state."}, "notes": ["The moments are spins alone, and a site's is that within a sphere whose radius is about 0.4 of its atom's shortest bond.", "In our tests on five chlorides and bromides, the gap in r²SCAN with a U was up to 1.5 eV too narrow."], "caution": "Some of these results are doubtful; see the notes after them.", "values": {"magnetic_order": "ferromagnetic", "kind_of_order_is_decided_in_this_method": false, "net_moment_μB_per_formula_unit": 5.0, "magnetisation_T": 0.24, "site_moments_μB": {"Mn": 4.5}, "list_of_orders": [{"order": "spins opposed in none of the Mn–Mn pairs at 6.79 Å and all at 7.20 Å", "energy_meV_per_magnetic_atom": -0.3}, {"order": "spins opposed in 2/3 of the Mn–Mn pairs at 6.79 Å and 1/3 at 7.20 Å", "energy_meV_per_magnetic_atom": -0.2}, {"order": "spins opposed in 2/3 of the Mn–Mn pairs at 6.79 Å and 2/3 at 7.20 Å", "energy_meV_per_magnetic_atom": -0.1}, {"order": "parallel spins", "energy_meV_per_magnetic_atom": 0}]}, "structure": {"cell": {"a": 6.791, "c": 18.115}, "sites": [["Na", "3a", 0, 0, 0], ["Na", "3a", 0, 0, 0.4976], ["Ca", "3a", 0, 0, 0.1999], ["Mn", "3a", 0, 0, 0.6981], ["Cl", "9b", -0.0011, 0.3688, 0.4372], ["Cl", "9b", 0.0462, 0.6844, 0.2753]], "relaxed_in": "r²SCAN+U+rVV10 (U = 1.7 eV on Mn)", "starting_structure": "a calculated one from the Alexandria database"}, "ground_state": {"method": "r²SCAN+U+rVV10", "program": "dft", "energy_above_hull_meV_per_atom": 20}, "notes_on_the_results": {"notes": ["By their coarse meshes of k-points, the list's energies can be several meV off.", "The lowest orders that were compared lie within 1 meV per magnetic atom of each other, so in this method the crystal would order only below about 10 K, if at all, unless other pairs of spins couple more strongly.", "The magnetic order is undecided, since the lowest states are too close to rank with confidence. One of them has opposed spins and no net moment, and the values are for another.", "No state is clearly lower than this one, of those found from four collinear starts. The list's distances and energies, per Mn, are from rougher runs with fewer k-points, on the structure relaxed from parallel spins. With the full k-points, and relaxed only where that promised a gain, the best other state lies 0.2 meV per Mn lower. That is so slight that parallel spins are shown by convention. The gap depends on the order: in r²SCAN+U+rVV10 and on the same k-points, another state, with opposed spins and no net moment, has a gap that is 0.09 eV wider."]}}